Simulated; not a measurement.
{"formula": "La2ScPt4Ga3", "space_group": "P-4m2", "property": "electric field gradients and quadrupole couplings", "method": {"name": "r²SCAN", "program": "our DFT code", "known_error": "In our tests on 74 crystals, 83 quadrupole couplings of various elements lay typically 10% from the measured ones, and within 25% four times in five, though small ones can be far off."}, "notes": ["The gradients are for atoms at rest. Vzz is the tensor's principal value of largest size. A coupling is the size of eQVzz/h, for the isotope's tabulated quadrupole moment Q (Stone, IAEA, INDC(NDS)-0833, 2021). A site's number counts its element's sites in the structure's order. The gradients are calculated with harder PAW data than usual, which can change the gradients at elements other than Pt by about a tenth.", "Spin–orbit coupling is left out, which can move the gradients at and beside Pt. In our tests it moved some heavy elements' by next to nothing, and Bi's in Bi₂Se₃ by over half."], "caution": "Some of these results are doubtful; see the notes after them.", "values": {"sites": {"La": {"Vzz_1e21_V_per_m2": 5.95, "asymmetry": 0.95, "isotope": "139La", "quadrupole_coupling_size_MHz": 29.7, "highest_NQR_line_MHz": 5.73}, "Sc": {"Vzz_1e21_V_per_m2": 2.17, "asymmetry": 0.0, "isotope": "45Sc", "quadrupole_coupling_size_MHz": 11.6, "highest_NQR_line_MHz": 2.48}, "Ga1": {"Vzz_1e21_V_per_m2": 0.71, "asymmetry": 0.0, "isotope": "69Ga", "quadrupole_coupling_size_MHz": 2.93, "highest_NQR_line_MHz": 1.46}, "Ga2": {"Vzz_1e21_V_per_m2": -3.7, "asymmetry": 0.3, "isotope": "69Ga", "quadrupole_coupling_size_MHz": 15.3, "highest_NQR_line_MHz": 7.76}}}, "structure": {"cell": {"a": 4.233, "c": 11.194}, "sites": [["La", "2g", 0, 0.5, 0.2611], ["Sc", "1a", 0, 0, 0], ["Pt", "1c", 0.5, 0.5, 0.5], ["Pt", "1d", 0, 0, 0.5], ["Pt", "2g", 0, 0.5, 0.8522], ["Ga", "1b", 0.5, 0.5, 0], ["Ga", "2g", 0, 0.5, 0.6254]], "relaxed_in": "r²SCAN", "starting_structure": "a calculated one from the Alexandria database"}, "ground_state": {"method": "r²SCAN", "program": "our DFT code", "energy_above_hull_meV_per_atom": 40, "magnetic_order": "none"}, "notes_on_the_results": {"notes": ["At Pt1, a coarser mesh of k-points changes the gradient by 5%.", "At Pt2, a coarser mesh of k-points changes the gradient by 11%.", "By Löwdin's projections, Pt1's d orbitals hold 8.97 electrons, and dxy + dx²−y² − (dxz + dyz)/2 − dz² is −0.05, with z along the axis of Vzz; Pt2's d orbitals hold 8.97 electrons, and dxy + dx²−y² − (dxz + dyz)/2 − dz² is −0.05, with z along the axis of Vzz; Pt3's d orbitals hold 8.98 electrons, and dxy + dx²−y² − (dxz + dyz)/2 − dz² is −0.01, with z along the axis of Vzz. These counts move charge from anions to cations, so they compare only between sites with like neighbours, and to about 0.03 electron. A positive imbalance makes Vzz more positive, but uneven p orbitals, which aren't counted, often outweigh it.", "The gradient at Pt1, Pt2 and Pt3 is what is left of large parts that cancel. In our repeats of gradients over 0.3 × 10²¹ V/m² that passed our other checks, our DFT code's and VASP's sizes differed by over a quarter at 3 of 36 sites of Pd and 12 of 55 of Pt.", "At La, Sc, Ga1 and Ga2, a coarser mesh of k-points may change the gradient by up to a quarter, or by 0.04 × 10²¹ V/m² where it is small.", "Where the asymmetry is near 1, Vzz's sign and axis say little."]}, "run_times": {"this_property": ["Our DFT code, r²SCAN single point with electric field gradients, 2 runs (10 atoms, 800 eV cutoff): 69 s (968 k-points) and 98 s (1,960 k-points) on 16 vCPUs (AMD EPYC).", "Our DFT code, r²SCAN single point (10 atoms, 432 k-points): 49 s on 4 vCPUs (AMD EPYC).", "Together these used 48 vCPU-minutes."]}}